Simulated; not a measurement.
{"capacitor": "A film of polar (Pca2₁) Hf₀.₅Zr₀.₅O₂ (001), 8 cation planes thick, at the polar bulk's lattice, between Cu(110) electrodes", "model": "It's a periodic stack at 0 K, which starts as one domain with abrupt, coherent interfaces, though the search may move their outermost anions. One slab of the electrode joins the film's top to the next image's bottom, which shorts the capacitor. The cell's area is 52.8 Å², each plane has 4 of the film's cations, and the electrodes are strained onto it. The alloy is one ordered arrangement, with the same composition in every layer, so its gap can differ from a random alloy's. Unless a change is named, the film starts stoichiometric, with each face ending in half of a plane of O, one for each outermost cation. Polarisation is counted from the cubic fluorite's, with every O kept between its two planes of cations.", "method": "Plane-wave PAW DFT in VASP 6.6.1 at 520 eV, with 3 irreducible k-points, Gaussian smearing of 0.15 eV and no spin. For each face the learned potential PET-MAD proposed structures, from a basin-hopping search of the registry and the outermost atoms' places, at one orientation of the electrode. Where it found several low ones, they were ranked by three DFT steps each, in a film of 6 cation planes whose middle was held as in the bulk. The whole stack's atoms and its third cell vector were then relaxed in r²SCAN+rVV10, with PET-MAD proposing the steps. Every other method is a single point on that structure. A barrier is the distance from the Fermi level to the film's band edge, extrapolated to its outermost cations along the straight line of the electrostatic potential at its middle's atoms, whose slope is the field. In a polar (001) fluorite that line is fitted with a tail from each face, which falls to 31% a plane, so its field is the one that the middle would have without the faces' distortions. r²SCAN+rVV10's edges are those of a crystal that repeats the film's middle, on a Γ-centred mesh and without spin–orbit coupling. Each other method's edges are those, moved by its difference from r²SCAN+rVV10 in the bulk. r²SCAN+rVV10, PBEsol, LDA and RPBE, whose gaps are too small, are each self-consistent in the whole stack. The values with HSE06's edges keep r²SCAN+rVV10's potential and Fermi level in the stack. The polarisation is the Berry phase of the crystal that repeats the middle, and the displacement field adds the electrons' response to the film's field, by PBEsol's optical permittivity. A layer's offset is null where it lacks a fifth or more of the bulk's anions. A contact is a pair within 1.2 times the sum of its covalent radii, and isn't a bond where anions lie between two metals.", "known_errors": "These ideal interfaces miss our marks against measured ones, which are rough, oxidised and full of defects. Our 52 barriers with HSE06's edges are a mean of 0.6 eV (28%) off, counting three that we couldn't calculate as wholly wrong, and their changes between electrodes 0.47 eV (94%), with 71% of signs right. In GaN the Fermi level always came out too near the valence band, by up to 1.2 eV. In our own tests, HSE06 in the whole stack differed from its edges alone by a mean of 0.15 eV, and by up to 0.7 (25%). An electrode twice as thick moved two stacks' barriers by up to 0.07 eV (3%), and Quantum ESPRESSO matched VASP's PBEsol barriers to a mean of 0.01 eV (under 1%). The barriers' changes on switching also miss our mark. Eight are a mean of 0.7 eV (130%) from measured ones, which is worse than guessing no change. SrRuO₃'s screening length on BaTiO₃ is 2.1 and 3.4 times two measured ones. An electrode twice as thick moved two stacks' changes by 0.05 eV (14 and 10%). Faces of nearly the same energy can have very different barriers, and the search can miss a lower one. Between HfO₂, Hf₀.₅Zr₀.₅O₂ and ZrO₂ on one electrode, beyond the usual shift between those films, 30% of the barriers differed by over 0.25 eV (14% of their mean), and the worst by 2.5 eV, which can reverse the change on switching. So such a difference may come from the face that was found, and not from the film or electrode.", "numerical_checks": "The relaxation took 6 DFT points, and left a largest force of 0.020 eV/Å. With the faces' tails fitted, r²SCAN+rVV10's voltage across the film, as the top's barrier less the bottom's, is 0.48 V, where a plain line gives 0.14. A single point with spin ended with no moment over 0.05 µB. A finer k-mesh moves PBEsol's barriers by up to 0.005 eV (0.1% of its gap), and the voltage across the film from 0.433 to 0.437 V (by 1%).", "the_film's_bulk": {"lattice": "stress-free", "atoms_in_its_cell": 12, "that_cell's_r²SCAN+rVV10_edges_A": [5.245, 5.035, 5.057], "angles_deg": [90.0, 90.0, 90.0], "gaps_eV": {"r²SCAN+rVV10": 4.59, "PBEsol": 4.03, "LDA": 3.97, "RPBE": 4.14, "TASK": 5.33, "HSE06": 5.75}, "the_polar_phase's_r²SCAN+rVV10_polarisation_across_the_film_uC_per_cm2": 54.7, "its_PBEsol_optical_permittivity": 5.22}, "the_electrodes": {"crystal": "fcc Cu", "face": "Cu(110)", "r²SCAN+rVV10_bulk_a_b_c_A": [3.569, 3.569, 3.569], "principal_strains_to_fit_the_film_percent": [-0.2, -2.0], "atomic_planes": 7, "atoms_in_its_first_plane": {"Cu": 6}}, "on_switching": {"about": "The downward state is the upward one inverted. Each polarity has its own lowest interfaces, so these include any change in their bonding or registry, which a real electrode may not follow. The effective screening length is ε₀ times the barrier's change over the displacement field's, and is negative where that bonding outweighs the imperfect screening.", "either_electrode": {"electron_barrier_with_the_polarisation_pointing_away_less_towards_it_eV": {"r²SCAN+rVV10": -0.48, "PBEsol": -0.43, "LDA": -0.42, "RPBE": -0.45, "the_methods_agree_in_sign": "yes", "PBEsol_on_a_finer_k-mesh": -0.44}, "r²SCAN+rVV10_effective_screening_length_A": -0.035}}, "polarised_upwards": {"outcome": "It stays polar, with 108% of the bulk's polarisation across its middle.", "between_the_outermost_cation_planes_A": 17.5, "barriers_at_the_bottom_and_top_eV": {"HSE06's edges on r²SCAN+rVV10's line-up": {"for_electrons": [2.2, 2.68], "for_holes": [3.56, 3.08]}, "r²SCAN+rVV10": {"for_electrons": [1.78, 2.26], "for_holes": [2.83, 2.35]}, "PBEsol": {"for_electrons": [1.55, 1.98], "for_holes": [2.48, 2.05]}, "LDA": {"for_electrons": [1.5, 1.92], "for_holes": [2.48, 2.06]}, "RPBE": {"for_electrons": [1.59, 2.04], "for_holes": [2.56, 2.11]}, "PBEsol_on_a_finer_k-mesh": {"for_electrons": [1.55, 1.99], "for_holes": [2.48, 2.05]}}, "upward_field_in_the_film_MV_per_cm": {"r²SCAN+rVV10": 2.7, "PBEsol": 2.5, "LDA": 2.4, "RPBE": 2.6}, "r²SCAN+rVV10_in_the_middle": {"upward_polarisation_of_its_structure_at_no_field_uC_per_cm2": 58.9, "upward_displacement_field_uC_per_cm2": 60.2, "strain_across_the_film_percent": -0.3}, "r²SCAN+rVV10_cation_planes_from_the_bottom": {"height_A": [0.0, 2.5, 5.04, 7.57, 10.09, 12.61, 15.1, 17.5], "cations'_offset_above_their_layer's_anions_A": [null, 0.3, 0.31, 0.31, 0.32, 0.32, 0.34, null], "that_offset_in_the_bulk_A": [0.29, 0.29, 0.29, 0.29, 0.29, 0.29, 0.29, 0.29], "states_at_the_Fermi_level_per_eV_and_cation": [0.05, 0.0031, 0.00019, 1.9e-05, 5.1e-05, 0.00066, 0.0059, 0.13], "cations'_mean_Bader_charge_e": [2.59, 2.67, 2.67, 2.68, 2.68, 2.68, 2.67, 2.46]}, "r²SCAN+rVV10_interfaces": {"bottom": {"outermost_cations_to_the_electrode's_first_plane_A": 2.66, "that_plane's_buckling_A": 0.31, "outermost_non-metals'_heights_beyond_those_cations_A": {"O": [1.26, 1.26, 1.26, 1.29]}, "contacts_from_the_film_to_the_electrode": [{"pair": "O–Cu", "per_nm2": 13.3, "shortest_and_mean_A": [1.96, 2.03]}, {"pair": "Hf–Cu", "per_nm2": 9.5, "shortest_and_mean_A": [2.77, 3.25]}, {"pair": "Zr–Cu", "per_nm2": 7.6, "shortest_and_mean_A": [2.9, 3.23]}], "Bader_charge_of_the_electrode's_nearer_half_e_per_nm2": 2.38, "outermost_non-metals'_mean_Bader_charges_e": {"O": -1.25}, "search": "PET-MAD relaxed 192 structures, and DFT tried 4. In J/m² over the chosen one they had 0.02, 0.00, 0.04, 0.03 in r²SCAN+rVV10, roughly, and -0.04, 0.00, 0.00, 0.02 on PET-MAD."}, "top": {"outermost_cations_to_the_electrode's_first_plane_A": 2.36, "that_plane's_buckling_A": 0.1, "outermost_non-metals'_heights_beyond_those_cations_A": {"O": [-0.1, 0.36, 0.43, 0.43]}, "contacts_from_the_film_to_the_electrode": [{"pair": "O–Cu", "per_nm2": 5.7, "shortest_and_mean_A": [2.03, 2.05]}, {"pair": "Hf–Cu", "per_nm2": 13.3, "shortest_and_mean_A": [2.75, 3.06]}, {"pair": "Zr–Cu", "per_nm2": 15.1, "shortest_and_mean_A": [2.82, 3.21]}], "the_film_is_reconstructed_here": "Its atoms under the outermost cations lie up to 0.5 Å from the bulk's sites.", "Bader_charge_of_the_electrode's_nearer_half_e_per_nm2": -1.47, "outermost_non-metals'_mean_Bader_charges_e": {"O": -1.27}, "search": "PET-MAD relaxed 192 structures, and DFT tried 4. In J/m² over the chosen one they had 0.00, 0.25, 0.27, 0.30 in r²SCAN+rVV10, roughly, and 0.00, 0.11, 0.12, 0.21 on PET-MAD."}}, "r²SCAN+rVV10_structure": {"formula": "O64Zr16Hf16Cu42", "cell_A": [[0.002, 5.035, 0.0], [-10.491, 0.0, 0.0], [-5.018, 1.27, 30.128]], "only_these_atoms_are_printed": "those from 0.7 Å inside the outermost cations' planes to 3.7 Å outside", "atoms_x_y_z_A": "Cu -3.67 2.66 -2.74; Cu -6.87 2.62 -2.74; Cu -10.39 0.11 -2.71; Cu -7.01 0.16 -2.70; Cu -3.56 0.19 -2.66; Cu -0.03 2.58 -2.43; O -9.39 3.95 -1.29; O -6.74 3.89 -1.26; O -4.06 3.94 -1.26; O -1.41 3.67 -1.26; Zr -8.03 2.78 -0.04; Zr -2.72 2.76 -0.01; Hf -5.37 4.92 0.01; Hf -0.15 4.91 0.04; O -7.13 1.01 0.59; O -1.90 0.95 0.59; O -4.53 1.66 0.61; O -9.77 1.66 0.63; Hf -5.02 2.60 17.37; O -3.12 2.01 17.40; Zr -2.48 0.14 17.47; Zr -7.61 0.09 17.57; Hf -10.28 2.67 17.59; O -5.71 0.81 17.86; O -8.43 1.87 17.93; O -0.67 0.93 17.93; Cu -5.14 1.25 19.81; Cu -1.35 1.33 19.81; Cu -5.10 3.78 19.85; Cu -1.41 3.83 19.87; Cu -8.58 1.37 19.89; Cu -8.58 3.88 19.91; Cu -3.25 0.06 20.87; Cu -3.28 2.57 20.90; Cu -6.79 2.60 21.08; Cu -6.83 0.05 21.08; Cu -10.26 2.62 21.13; Cu -10.24 0.08 21.17"}}, "run_times": ["r²SCAN+rVV10 relaxation of the film's bulk crystal in VASP (12 atoms): 974 s on 32 vCPUs (AMD EPYC).", "r²SCAN+rVV10, PBEsol, LDA, RPBE, TASK band edges of the film's bulk crystal in VASP (12 atoms): 110 s on 32 vCPUs (AMD EPYC).", "HSE06 band edges of the film's bulk crystal in VASP (12 atoms): 2,856 s on 32 vCPUs (AMD EPYC).", "r²SCAN+rVV10 Berry phases and PBEsol optical permittivity of the film's bulk crystal in VASP (12 atoms): 1,084 s on 32 vCPUs (AMD EPYC).", "r²SCAN+rVV10 relaxation of an electrode's bulk crystal in VASP (4 atoms): 247 s on 16 vCPUs (AMD EPYC).", "search for an interface's structure with the learned potential PET-MAD, 2 runs (90 atoms): 514 to 581 s each on 32 vCPUs (AMD EPYC).", "first relaxation of a capacitor with the learned potential PET-MAD, 8 runs (114 to 138 atoms): 14 to 25 s each on 8 vCPUs (AMD EPYC, Intel Xeon).", "r²SCAN+rVV10 relaxation of a capacitor in VASP, with steps from PET-MAD, 9 runs (114 to 138 atoms): 1,736 to 3,431 s each on 32 vCPUs (AMD EPYC, Intel Xeon).", "r²SCAN+rVV10 single point of a capacitor in VASP, with Bader charges by critic2 (138 atoms): 1,374 s on 32 vCPUs (AMD EPYC).", "PBEsol, LDA, RPBE single points of a capacitor in VASP (138 atoms): 1,323 s on 32 vCPUs (AMD EPYC).", "PBEsol single point of a capacitor in VASP (138 atoms): 1,440 s on 32 vCPUs (AMD EPYC).", "r²SCAN+rVV10 single point of a capacitor with spin in VASP (138 atoms): 1,907 s on 32 vCPUs (AMD EPYC).", "single points of a capacitor in VASP, with no result: 1,305 s on 32 vCPUs (Intel Xeon).", "r²SCAN+rVV10 band edges and Berry phase of a crystal that repeats the film's middle in VASP (12 atoms): 95 s on 32 vCPUs (AMD EPYC)."]}